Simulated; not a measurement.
{"formula": "Rb5Ce2Br12", "space_group": "C2/m", "property": "magnetic ground state among collinear orders", "method": {"name": "r²SCAN+U (U = 1 eV on Ce)", "program": "dft", "known_error": "On oxides and halides of Ce and uranium we have tested it on only two measured magnets, which are too few to give its error."}, "notes": ["The moments are spins alone, and a site's is that within a sphere whose radius is about 0.4 of its atom's shortest bond.", "A label such as Br1 counts that element's sites, in the structure's order.", "The polarisation is averaged over about 0.1 eV.", "The electrons with a U may settle in several states, and this is the lowest that a search found in this cell. The moment on Ce is the spin alone, without the orbital moment, which opposes the spin and is usually larger."], "caution": "Some of these results are doubtful; see the notes after them.", "values": {"magnetic_order": "ferromagnetic", "kind_of_order_is_decided_in_this_method": false, "net_moment_μB_per_formula_unit": 1.0, "magnetisation_T": 0.016, "site_moments_μB": {"Ce": 0.64, "Br1": -0.05}, "spin_polarisation_at_fermi_level_percent": 100, "whole_band_gap_of_the_insulating_spin_eV": 2.06, "list_of_orders": [{"order": "parallel spins", "energy_meV_per_magnetic_atom": 0}, {"order": "spins opposed in none of the Ce–Ce pairs at 5.33 Å, all at 8.32 Å and all at 8.51 Å", "energy_meV_per_magnetic_atom": 0.1}, {"order": "spins opposed in half of the Ce–Ce pairs at 5.33 Å, half at 8.32 Å and all at 8.51 Å", "energy_meV_per_magnetic_atom": 0.2}, {"order": "spins opposed in half of the Ce–Ce pairs at 5.33 Å, half at 8.32 Å and none at 8.51 Å", "energy_meV_per_magnetic_atom": 0.2}, {"order": "spins opposed in all of the Ce–Ce pairs at 5.33 Å, all at 8.32 Å and none at 8.51 Å", "energy_meV_per_magnetic_atom": 11.4}]}, "structure": {"cell": {"a": 16.633, "b": 10.667, "c": 8.509, "beta": 103.4}, "sites": [["Rb", "2a", 0, 0, 0], ["Rb", "4i", 0.2491, 0, 0.4913], ["Rb", "4i", 0.3631, 0, 0.9801], ["Ce", "4h", 0, 0.2499, 0.5], ["Br", "4i", 0.0808, 0, 0.6614], ["Br", "4i", 0.4633, 0, 0.6689], ["Br", "8j", 0.1039, 0.2003, 0.2736], ["Br", "8j", 0.1555, 0.3027, 0.7256]], "relaxed_in": "r²SCAN+U (U = 1 eV on Ce)", "starting_structure": "a calculated one from the Alexandria database"}, "ground_state": {"method": "r²SCAN+U", "program": "dft", "energy_above_hull_meV_per_atom": 87}, "notes_on_the_results": {"notes": ["By their coarse meshes of k-points, the list's energies can be several meV off.", "The magnetic order is undecided, since the lowest states are too close to rank with confidence. One of them has opposed spins and no net moment, and the values are for another.", "This is the lowest state found from 14 collinear starts. The list's distances and energies, per Ce, are from rougher runs with fewer k-points, on the structure relaxed from parallel spins. With the full k-points, and relaxed only where that promised a gain, the best other state (spins opposed in none of the pairs at 5.33 Å, all at 8.32 Å and none at 8.51 Å) lies within 0.1 meV per Ce of it. The list leaves out further states, from +3.6 up.", "It is a half-metal, with its gap in the minority spin.", "The crystal comes out as a metal with its U, which suits insulators: a U favours moments, and an order of charges or orbitals that would open a gap can be missed."]}}